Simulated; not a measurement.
{"formula": "Rb2SrP2O6", "space_group": "C2/m", "property": "relaxed structure and formation energy", "method": {"name": "r²SCAN", "program": "dft", "known_error": "On oxides and halides in our tests, it missed measured formation enthalpies by 0.07 eV per atom and volumes by 1% on average. Its competing phases and elements may have used any of our builds. Put on one zero, their energies agreed within 0.13 meV per atom in nine of ten, but about one magnetic run in fifty ended in another state."}, "notes": ["A learned potential took the relaxation's first steps, and DFT finished it. No distortion of lower symmetry was looked for, except any that an order of spins or orbitals brings, so the crystal may be unstable against one.", "The hull is built from a list of measured and predicted phases of these elements, in the same method. Most of those were relaxed by a learned potential and then loosely by DFT, which in a few left the potential's cell as it was.", "A label such as O1 counts that element's sites, in the structure's order.", "The formation energy is relative to bcc Rb, fcc Sr (ferromagnetic in r²SCAN, unlike the real metal; the moments lower that metal by about 8 meV per Sr atom), black P (measured enthalpies usually start from red P or else from white P, which lies higher) and O₂ molecules.", "Our list of phases has no other structure of this formula, so none was compared.", "The gap in r²SCAN is typically 20 to 30% too narrow, by our tests."], "values": {"formation_energy_eV_per_atom": -2.632, "energy_above_hull_meV_per_atom": 3, "cohesive_energy_eV_per_atom": 5.1, "band_gap_eV": 5.36, "gap_is_direct": false, "least_direct_gap_eV": 5.94, "density_g_per_cm3": 3.75, "volume_Å3_per_atom": 16.77, "magnetic_order": "none", "dimensions_of_bonding": 3, "is_polar": false, "nearest_neighbours_Å": {"P–O": 1.53, "Sr–O": 2.48, "Rb–O": 2.98}, "neighbours": {"Rb": "9 O at 2.98 to 3.22 Å [2 more O at 3.70 Å]", "Sr": "6 O at 2.48 Å [SrO₆ octahedron]", "P": "3 O (1 at 1.53 and 2 at 1.54 Å) and 1 P at 2.19 Å", "O1": "1 P at 1.53 Å, 1 Sr at 2.48 Å and 3 Rb (2 at 3.09 and 1 at 3.22 Å)", "O2": "1 P at 1.54 Å, 1 Sr at 2.48 Å and 3 Rb (1 at 2.98, 1 at 3.09 and 1 at 3.11 Å)"}, "shortest_distances_of_other_pairs_Å": {"Rb–P": 3.47, "Rb–Sr": 3.88, "Rb–Rb": 3.88}, "lowest_mixture_of_other_formulas": [{"formula": "Rb2SrP2O7", "space_group": "C2/c", "share_of_atoms": 0.574, "formation_energy_eV_per_atom": -2.722, "structure_is_from": "the Materials Project"}, {"formula": "RbSrPO4", "space_group": "Pnma", "share_of_atoms": 0.301, "formation_energy_eV_per_atom": -2.874, "structure_is_by_analogy": true}, {"formula": "Rb3PO4", "space_group": "Pnma", "share_of_atoms": 0.077, "formation_energy_eV_per_atom": -2.357, "structure_is_from": "the Materials Project"}, {"formula": "Rb3P7", "space_group": "P4_1", "share_of_atoms": 0.048, "formation_energy_eV_per_atom": -0.522, "structure_is_by_analogy": true}], "energy_above_that_mixture_meV_per_atom": 3}, "structure": {"cell": {"a": 10.479, "b": 5.996, "c": 6.954, "beta": 122.39}, "sites": [["Rb", "4i", 0.2191, 0, 0.6938], ["Sr", "2a", 0, 0, 0], ["P", "4i", 0.4517, 0, 0.3162], ["O", "4i", 0.2795, 0, 0.1999], ["O", "8j", 0.0097, 0.2875, 0.2643]], "relaxed_in": "r²SCAN", "before_relaxation": {"source": "a calculated one from the Alexandria database", "space_group": "C2/m", "cell": {"a": 10.567, "b": 6.054, "c": 7.034, "beta": 121.7}, "sites": [["Rb", "4i", 0.2199, 0, 0.6881], ["Sr", "2a", 0, 0, 0], ["P", "4i", 0.4492, 0, 0.3166], ["O", "4i", 0.2786, 0, 0.2104], ["O", "8j", 0.005, 0.2876, 0.2607]]}}, "notes_on_the_results": {"notes": ["Through its 6 O, Sr shares corners with 6 P. Through its 3 O, P shares corners with 3 Sr. That count leaves out Rb.", "The relaxed crystal is itself among the listed phases, one from Alexandria.", "No moments survive from a start with parallel spins.", "The band gap is indirect, from the zone-boundary point k = (0, 0, 0.5) to Γ. The least direct gap lies at a point near k = (0.09, 0, −0.18). Here k is in the reciprocal axes of the conventional cell."]}, "run_times": {"relaxation_and_ground_state": ["The learned potential PET-MAD, first guess at the structure, which DFT may not use (11 atoms): 10 s on 4 vCPUs (Intel Xeon).", "r²SCAN single point, 2 runs (11 atoms): 17 s (245 k-points) and 21 s (60 k-points, spin-polarised) on 4 vCPUs (Intel Xeon).", "r²SCAN relaxation (11 atoms, 60 k-points, 6 steps): 22 s on 4 vCPUs (Intel Xeon).", "r²SCAN single point with band energies, 4 runs (11 atoms, 60 k-points): from 11 s (bands at 11 k-points) to 19 s (bands at 87 k-points) on 4 vCPUs (Intel Xeon), summing to 55 s.", "Together these used 8.3 vCPU-minutes."]}}